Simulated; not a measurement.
{"formula": "YMgAl3", "space_group": "Cmcm", "property": "plasma frequency and Fermi velocity", "method": {"name": "r²SCAN", "program": "The DFT code and BoltzTraP2 26.3.1", "known_error": "In our tests on 28 metals, its plasma frequencies missed the measured ones by 13% in the median and were mostly too high, most of all in the magnets Fe and FeSn, at 1.7 and 2.6 times the measured."}, "notes": ["BoltzTraP2 interpolated the bands from 495 irreducible k-points. The sums over the Fermi surface are at 300 K, without spin–orbit coupling. The plasma frequency is Drude's, unscreened. All electrons are taken to have one mean free path λ, which isn't calculated. Correlations that make electrons heavier are left out."], "values": {"plasma_frequency_eV": 4.01, "rms_fermi_velocity_1e5_m_per_s": 6.73, "resistivity_times_mean_free_path_1e-16_ohm_m2": 22.3, "lowest_plasma_frequency_eV": 1.9, "highest_plasma_frequency_eV": 5.77, "resistivity_times_mean_free_path_along_best_axis_1e-16_ohm_m2": 11.3, "resistivity_times_mean_free_path_along_worst_axis_1e-16_ohm_m2": 70.1}, "structure": {"cell": {"a": 3.472, "b": 26.588, "c": 4.471}, "sites": [["Y", "4c", 0, 0.0744, 0.25], ["Mg", "4c", 0, 0.7851, 0.25], ["Al", "4c", 0, 0.3756, 0.25], ["Al", "4c", 0, 0.4752, 0.25], ["Al", "4c", 0, 0.6776, 0.25]], "relaxed_in": "r²SCAN", "starting_structure": "a calculated one from the Alexandria database"}, "ground_state": {"method": "r²SCAN", "program": "dft", "energy_above_hull_meV_per_atom": 82, "magnetic_order": "none"}, "notes_on_the_results": {"notes": ["The plasma frequency is 5.77 eV along a, 3.38 along c and 1.90 along b, with a root mean square of 4.01. On their own k-mesh, these sums have 0.28 states per eV and atom at the Fermi level.", "The resistivity times λ is 11.3 × 10⁻¹⁶ Ω m² along a, 31.1 along c and 70.1 along b, with a harmonic mean of 22.3."]}, "run_times": {"this_property": ["r²SCAN single point with band energies, 5 runs (10 atoms, 405 k-points): from 10 s (bands at 239 k-points) to 13 s (bands at 320 k-points) on 16 vCPUs (Intel Xeon), summing to 56 s.", "BoltzTraP2, band interpolation and Boltzmann transport, 3 runs (10 atoms): from 4 s (6 bands, 96 irreducible k-points) to 6 s (6 bands, 495 irreducible k-points) on 4 vCPUs (AMD EPYC), summing to 16 s.", "Together these used 16 vCPU-minutes."]}}